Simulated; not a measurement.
{"formula": "Ti6ZnGa", "space_group": "Pm-3", "property": "magnetic moments under pressure", "method": {"name": "r²SCAN, from cells of slightly less and more volume with the shape and atoms relaxed, at 0 K", "program": "dft", "known_error": "In our tests of r²SCAN on three strongly magnetic metals, the net moment's fall with pressure was within 12% of the measured one in two of them, but three times too small in YFe₂, and in 29 crystals whose d ln m/d ln V was 1 or more, another meta-GGA found no magnetic order in half, and typically differed by a factor of two in the rest."}, "caution": "The crystal's structure or ground state is in some doubt; see the notes after the results.", "values": {"log_moment_slope_with_log_volume": 7.21, "hydrostatic_bulk_modulus_GPa": 116}, "structure": {"cell": {"a": 5.043}, "sites": [["Ti", "6f", 0.2488, 0, 0.5], ["Zn", "1a", 0, 0, 0], ["Ga", "1b", 0.5, 0.5, 0.5]], "relaxed_in": "r²SCAN", "starting_structure": "a calculated one from the Open Quantum Materials Database"}, "ground_state": {"method": "r²SCAN", "program": "dft", "energy_above_hull_meV_per_atom": 6, "magnetic_order": "antiferromagnetic", "kind_of_order_is_decided_in_this_method": false}, "notes_on_the_results": {"notes": ["With 2% less and more volume (steps of 0.02 in ln V), and the shape and atoms relaxed, in the same magnetic order, the pressure changes by +2.41 and −2.23 GPa, which is a bulk modulus of 116 GPa.", "The integral of the spin density's size, which is 0.28 μB per atom, changes by −15.32% when squeezed and by +13.51% when stretched, so d ln m/d ln V is 7.21.", "The remaining notes are on the crystal's structure and ground state.", "The magnetic order is undecided, since the lowest states are too close to rank with confidence. Only some starts reach its moments, and DFT often gives such a metal moments that the real one lacks, so this one's may not be real."]}, "run_times": {"this_property": ["r²SCAN relaxation in a fixed cell, 6 runs (16 atoms, 350 k-points, spin-polarised): from 44 s (1 step) to 83 s (3 steps) on 16 vCPUs (AMD EPYC), summing to 6.1 min."]}}